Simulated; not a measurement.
{"formula": "CaInSnBi", "space_group": "Pmmm", "property": "electric field gradients and quadrupole couplings", "method": {"name": "r²SCAN+rVV10", "program": "dft", "known_error": "In our tests on 74 crystals, 83 quadrupole couplings of various elements lay typically 10% from the measured ones, and within 25% four times in five, though small ones can be far off."}, "notes": ["The gradients are for atoms at rest. Vzz is the tensor's principal value of largest size. A coupling is the size of eQVzz/h, for the isotope's tabulated quadrupole moment Q (Stone, IAEA, INDC(NDS)-0833, 2021, and for Bi arXiv:2503.19488). The gradients are calculated with harder PAW data than usual, which can change the gradients at elements other than Bi by about a tenth.", "Spin–orbit coupling is left out, which can move the gradients at and beside In, Sn and Bi. In our tests it moved some heavy elements' by next to nothing, and Bi's in Bi₂Se₃ by over half."], "caution": "Some of these results are doubtful; see the notes after them.", "structure": {"cell": {"a": 4.679, "b": 4.699, "c": 5.01}, "sites": [["Ca", "1a", 0, 0, 0], ["In", "1g", 0, 0.5, 0.5], ["Sn", "1d", 0.5, 0, 0.5], ["Bi", "1f", 0.5, 0.5, 0]], "relaxed_in": "r²SCAN+rVV10", "starting_structure": "a calculated one from the Alexandria database"}, "values": {"sites": {"Ca": {"Vzz_1e21_V_per_m2": 0.52, "asymmetry": 0.75, "isotope": "43Ca", "quadrupole_coupling_size_MHz": 0.516, "highest_NQR_line_MHz": 0.104}, "In": {"Vzz_1e21_V_per_m2": -6.28, "asymmetry": 0.51, "isotope": "115In", "quadrupole_coupling_size_MHz": 117, "highest_NQR_line_MHz": 19.1}, "Sn": {"Vzz_1e21_V_per_m2": 14.5, "asymmetry": 0.99}, "Bi": {"Vzz_1e21_V_per_m2": 55.0, "asymmetry": 0.33, "Vzz_axis": "along c", "isotope": "209Bi", "quadrupole_coupling_size_MHz": 561, "highest_NQR_line_MHz": 92.7}}}, "ground_state": {"method": "r²SCAN+rVV10", "program": "dft", "energy_above_hull_meV_per_atom": 67, "magnetic_order": "none"}, "notes_on_the_results": {"notes": ["By Löwdin's projections, Bi's p orbital along the axis of Vzz holds 0.93 electrons, and the two across it 1.19 each on average. These counts move charge from anions to cations, so they compare only between sites with like neighbours, and to about 0.03 electron. In our tests such counts followed large changes of a gradient, but not always those of about 10%.", "At Ca, In and Sn, a coarser mesh of k-points may change the gradient by up to a quarter, or by 0.04 × 10²¹ V/m² where it is small.", "Where the asymmetry is near 1, Vzz's sign and axis say little."]}, "run_times": {"this_property": ["r²SCAN+rVV10 single point with electric field gradients, 2 runs (4 atoms, 800 eV cutoff): 32 s (3,600 k-points) and 70 s (9,248 k-points) on 16 vCPUs (AMD EPYC).", "r²SCAN+rVV10 single point (4 atoms, 1,980 k-points): 13 s on 16 vCPUs (AMD EPYC).", "Together these used 31 vCPU-minutes."]}}